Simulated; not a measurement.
{"material": "amorphous Al₂SiO₅", "nominal_atomic_percent": {"Al": 25.0, "O": 62.5, "Si": 12.5}, "how_its_cells_were_made": "The learned potential PET-MAD-S 1.6 cooled 6 melts of about 96 atoms (starting temperature 3400 to 4400 K) at 76 to 96 K/ps, with its pressure corrected to DFT's, to 45% of their starting temperature, and then to 300 K in a few ps. VASP, in r²SCAN+rVV10 without spin, then relaxed each glass's atoms and volume at 0 K. Springs kept the hot anions from pairing. So fast a quench leaves more disorder than a real glass has, and the composition may really crystallise or unmix.", "cell": "Number 5 of 6. One cell's values scatter about the glass's.", "atoms_in_the_cell": {"Al": 24, "O": 60, "Si": 12}, "structure": {"method": "A learned potential's quench, last relaxed in r²SCAN+rVV10 by our DFT code.", "cubic_cell_side_angstrom": 10.266, "positions_angstrom": {"Al": [[9.47, 5.51, 6.58], [9.73, 8.96, 4.87], [2.79, 7.17, 1.56], [1.82, 7.12, 6.41], [8.54, 7.45, 1.0], [4.51, 9.68, 2.95], [7.85, 0.32, 6.27], [3.41, 2.49, 2.57], [9.9, 10.04, 2.04], [2.07, 8.44, 3.87], [5.02, 3.13, 6.93], [0.46, 0.21, 7.31], [8.39, 6.15, 3.98], [2.23, 3.93, 9.98], [0.75, 8.71, 9.82], [0.73, 2.37, 3.16], [0.76, 6.16, 9.18], [9.88, 4.8, 1.57], [4.45, 0.04, 6.03], [4.28, 6.06, 8.31], [7.28, 8.98, 3.33], [5.47, 0.52, 8.34], [1.11, 5.45, 4.0], [3.2, 8.75, 8.78]], "O": [[1.58, 0.51, 5.97], [2.35, 2.44, 4.07], [5.59, 8.1, 3.54], [4.68, 5.52, 4.27], [3.75, 9.99, 4.5], [3.36, 3.72, 1.29], [9.89, 2.35, 4.59], [5.62, 7.36, 6.01], [0.32, 6.61, 7.48], [5.93, 5.63, 7.95], [2.99, 7.17, 7.69], [8.35, 7.92, 4.28], [9.43, 4.07, 7.49], [8.49, 9.01, 1.9], [6.21, 9.84, 9.56], [0.53, 10.17, 0.52], [6.04, 4.38, 0.52], [8.32, 0.11, 4.44], [7.82, 2.87, 9.16], [0.83, 5.01, 0.31], [1.86, 1.58, 1.89], [9.82, 5.54, 4.8], [0.92, 8.05, 5.28], [9.5, 1.43, 2.42], [3.84, 4.48, 7.11], [6.94, 7.44, 0.41], [1.31, 9.22, 8.27], [4.41, 1.12, 2.2], [6.0, 3.67, 5.64], [2.97, 10.04, 10.14], [1.89, 5.4, 5.68], [1.96, 2.23, 9.71], [4.7, 7.7, 9.29], [9.09, 6.27, 2.21], [6.66, 1.98, 1.08], [0.71, 4.13, 2.83], [7.11, 5.07, 3.64], [4.02, 9.88, 7.68], [7.22, 2.26, 3.59], [3.98, 1.82, 6.02], [6.25, 0.05, 2.9], [4.23, 6.2, 1.58], [8.57, 3.83, 1.13], [8.0, 1.96, 6.69], [1.69, 6.74, 2.94], [0.53, 9.46, 3.41], [9.98, 1.48, 8.23], [5.27, 2.21, 8.34], [3.27, 7.54, 4.96], [7.12, 7.93, 8.08], [3.74, 5.0, 9.64], [5.1, 3.18, 3.16], [3.12, 8.72, 2.36], [9.34, 9.64, 6.51], [2.02, 7.47, 10.16], [6.16, 0.06, 6.55], [1.66, 4.73, 8.39], [1.7, 2.96, 6.52], [7.92, 6.17, 6.22], [9.79, 7.45, 9.99]], "Si": [[6.69, 6.73, 7.07], [1.96, 0.92, 0.36], [8.85, 2.61, 7.9], [5.82, 4.33, 4.21], [7.29, 3.29, 0.35], [2.25, 4.38, 6.92], [6.02, 1.71, 2.54], [4.8, 7.1, 4.64], [6.26, 8.23, 9.45], [4.53, 4.84, 0.8], [8.66, 1.66, 3.86], [2.39, 1.83, 5.61]]}}, "density": {"method": "The volume that VASP's r²SCAN+rVV10 gave after the learned potential's quench.", "known_error": "It was 4% from the measured density (root mean square) in 45 oxide glasses and dense films.", "g_per_cm3": 2.98}, "thermal_conductivity": {"method": "Calculated by the harmonic theory of Allen and Feldman, in r²SCAN+rVV10 without spin, by our plane-wave PAW DFT code. That relaxed the cell's atoms again at its volume, to 0.003 eV/Å, and found its force constants by perturbation theory, at 500 eV and Γ. They were interpolated to 4×4×4 wavevectors, with the long-ranged forces of the Born charges. A mode's diffusivity sums its couplings to the others by the heat flux, and we gave that sum's delta function a Gaussian's standard deviation of 1.6 meV, which is four spacings of the lower half of the modes. The modes have Bose–Einstein statistics, and the structure is frozen at every temperature. Anharmonicity, the long free paths of sound waves, any electrons' heat and a film's interfaces are left out.", "known_error": "It usually reads low, and it failed its check on films. For about 55 bulk oxide glasses at room temperature, it gave a median 0.8 of the measured value, and 0.65 to 1.1 for eight in ten. About a quarter of those were measured as diffusivities, which we multiplied by our own heat capacities. For 19 oxide and nitride films the median was 0.8 too, but that range was 0.5 to 1.6, and it predicted the changes between one laboratory's films no better than assuming none. In–Zn and In–Ga–Zn oxides read 0.45 to 0.75, and no oxide of Hf or Zr could be checked. Other temperatures are nearly unchecked, and the cold values can be much lower still, as Si₃N₄'s was at 100 K.", "at_300_k_w_per_m_k": 1.29, "along_x_y_and_z_at_300_k_w_per_m_k": [1.39, 1.27, 1.2], "by_temperature_w_per_m_k": {"100 K": 0.504, "150 K": 0.787, "200 K": 1.0, "250 K": 1.17, "300 K": 1.29, "400 K": 1.44, "500 K": 1.54, "600 K": 1.6}}, "dielectric_response": {"method": "Perturbation theory in r²SCAN+rVV10 by our DFT code, on a shifted 2×2×2 mesh, with the ions' part from the harmonic modes at Γ. One soft mode can dominate that part in a cell.", "known_error": "These weren't themselves checked against measurements. In 356 oxide cells both constants were a median 2% above those of a method in VASP, whose static constant erred by about 25% against measured oxides. That one was 1.6 to 1.8 times too high for five of nine films with much La or Zr, and only 0.4 to 0.6 of the four highest measured constants, those of Nb₂O₅, SrTa₂O₆, LaLuO₃ and a bismuth borate.", "electronic_dielectric_constant": 2.68, "static_dielectric_constant": 7.74, "mean_born_charges_e": {"Al": 2.77, "O": -1.76, "Si": 3.26}}, "run_times": ["r²SCAN+rVV10 relaxation, perturbation theory with a field and Allen–Feldman sums in our DFT code (96 atoms): 306 s on 16 vCPUs (AMD EPYC)."]}